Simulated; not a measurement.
{"formula": "Li2PbNpSe4", "space_group": "P2/m", "property": "effective masses", "method": {"name": "r²SCAN without spin–orbit coupling or phonons, as the bare bands' conductivity masses, averaged over each edge's carriers at 300 K", "program": "The DFT code and BoltzTraP2 26.3.1", "known_error": "We have no test on magnets or on bands as narrow as its electrons', whose masses depend strongly on the functional, and whose real carriers often hop as small polarons."}, "notes": ["A carrier's mass is the harmonic mean over directions.", "The distance to the next band is the least at one k-point, among the states within 0.1 eV of the edge.", "The moments are held in their order, which a real crystal may have lost at 300 K. Another order, even of nearly the same energy, can halve or double a heavy mass.", "Values are capped at 50 mₑ. A heavier mass is only rough, and the interpolation's noise can make it far too light.", "In reality an actinide's 5f bands are much changed by spin–orbit coupling and by correlation, which are left out, so the figures for any edge that is made of them are only a rough guide.", "The remaining notes are on the crystal's structure and ground state.", "A partly filled 5f shell has several states in r²SCAN, and a calculation can end in one that is up to 0.1 eV per atom above the lowest, with another gap and another ranking of the magnetic orders.", "The ground state's moments on neptunium are the spins alone, without the orbital moments that spin–orbit coupling brings. The real moments on neptunium, and their order, may be quite different, or they may vanish.", "r²SCAN puts the filled 5f levels of neptunium too high and the empty ones too low, so the real gap may be much wider than r²SCAN's.", "r²SCAN can choose the wrong magnetic order, or give one to a crystal that really has none."], "caution": "Some of these results are doubtful; see the notes after them.", "values": {"electron_mass_mₑ": 10, "electron_masses_by_direction_mₑ": {"along b": 3.8, "at 12° from [10−1]": "over 50", "at 8° from [101]": "over 50"}, "electron_density_of_states_mass_mₑ": 16, "effective_density_of_conduction_states_at_300_K_per_cm3": 1.6e+21, "distance_to_the_next_conduction_band_of_its_spin_eV": 0.0, "hole_mass_mₑ": 0.77, "hole_masses_by_direction_mₑ": {"at 16° from the normal to the ab plane": 0.39, "along b": 0.98, "at 16° from a": 3.1}, "hole_density_of_states_mass_mₑ": 1.7, "effective_density_of_valence_states_at_300_K_per_cm3": 5.8e+19, "distance_to_the_next_valence_band_of_its_spin_eV": 0.02}, "structure": {"cell": {"a": 6.91, "b": 4.151, "c": 7.377, "beta": 110.55}, "sites": [["Li", "1a", 0, 0, 0], ["Li", "1f", 0, 0.5, 0.5], ["Pb", "1e", 0.5, 0.5, 0], ["Np", "1g", 0.5, 0, 0.5], ["Se", "2m", 0.2443, 0, 0.7198], ["Se", "2n", 0.2452, 0.5, 0.2609]], "relaxed_in": "r²SCAN", "starting_structure": "a calculated one from the Alexandria database"}, "ground_state": {"method": "r²SCAN", "program": "dft", "energy_above_hull_meV_per_atom": 26, "magnetic_order": "antiferromagnetic"}, "notes_on_the_results": {"notes": ["Electrons: 3.76 mₑ along b, 51 at 12° from [10−1] and 180 at 8° from [101], with a harmonic mean of 10.3. Their density-of-states mass, with all bands and valleys, is 15.7 mₑ. At the edge's own wavevector, the next band of its spin lies 0.05 eV higher. Among the states within 0.1 eV of the edge, that vertical distance falls to zero.", "The gap of these bands, 0.52 eV, is well under HSE06's, 1.07, so their edges may be other states than the real ones, or have other shapes.", "The magnetic cell is twice as large as the crystal's primitive cell. That folds the bands, so the next band can be the same one, brought from another wavevector."]}, "run_times": {"this_property": ["r²SCAN single point with band energies, 7 runs (16 atoms, 100 k-points, spin-polarised): from 81 s (bands at 2 k-points) to 7.9 min (bands at 285 k-points) on 16 vCPUs, summing to 35 min.", "BoltzTraP2, band interpolation and Boltzmann transport (16 atoms, 12 bands, 806 irreducible k-points): 27 s on 4 vCPUs (AMD EPYC).", "Together these used 9.2 vCPU-hours."]}}